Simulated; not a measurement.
{"material": "amorphous Ge₀.₈Si₀.₂O₁.₂₂N₀.₅₂ on monolayer MoS₂", "family": "amorphous insulators on monolayer channels", "design": {"channel": "MoS2", "host": "Ge", "guest": "Si", "share": 0.2, "nitrogen": 0.3}, "what": "one cell of amorphous Ge₀.₈Si₀.₂O₁.₂₂N₀.₅₂", "formula": "Ge36N24O54Si9", "method": "Quenched from the melt with the learned potential PET-MAD, which also gave the vibrations, and relaxed with its cell in r²SCAN (our DFT code). The gap with vibrations is from one snapshot, so its difference from the gap at rest is noisy. A gap is at Γ. It passes over one filled level for every 20 anions, and up to as many empty ones that are spread over fewer than ten atoms. The optical permittivity is from r²SCAN in VASP.", "check_against_measurements": {"summary": "This method failed its check, against 20 barriers for holes by photoemission on MoS₂ and WS₂ of one or more layers. A change of insulator was 1.31 eV off (root mean square), where 0.5 was allowed and predicting no change gives 1.28. The values were 1.0 eV off, and the worst, one each of TiO₂ and ZnO, 2.5 eV. Three changes of channel on silica were 0.95 eV off, against 0.57. Six conduction edges by internal photoemission were from 0.4 eV too low to 1.4 eV too high. These figures are from before hydrogen was tethered to the anions in the melt. The channel's gap, which the barrier for electrons subtracts, is unchecked, as are the density, the permittivity and the bonds.", "properties": {}}, "caveats": ["By our own rule, a cell is partly crystallised if its cations' strongest Bragg peak is over half a perfect crystal's. Glassy ones have 0.15 to 0.4 of it, and some lie between.", "The hybrid's gaps of these glasses can miss those of real films by about 2 eV either way. Silica's is 9.9 eV against a measured 8.9 (Afanas'ev and Stesmans, 2000)."], "quench_ps": 14.1, "partly_crystallised": false, "density_g_cm3": 3.686, "optical_permittivity_zz": 3.066, "gap_ev": {"r2scan": 2.705, "hse06": 3.696, "dielectric_dependent_pbe0": 5.106, "dielectric_dependent_pbe0_with_vibrations": 5.162}, "cations": {"Ge": {"anions_around": 3.972, "median_bond_angstrom": 1.779}, "Si": {"anions_around": 4.0, "median_bond_angstrom": 1.633}}, "largest_force_left_ev_angstrom": 0.043, "structure_from_learned_potential": {"lattice_angstrom": [[12.265, 0.0, 0.0], [0.0, 12.265, 0.0], [0.0, 0.0, 12.265]], "sites_fractional": [["O", 0.1325, 0.8327, 0.4375], ["O", 0.1528, 0.6386, 0.6968], ["O", 0.2223, 0.3462, 0.3063], ["Ge", 0.4705, 0.069, 0.7678], ["Si", 0.8881, 0.5732, 0.8142], ["Ge", 0.4028, 0.9473, 0.2358], ["Ge", 0.0313, 0.1017, 0.7425], ["O", 0.6018, 0.4896, 0.428], ["N", 0.3924, 0.1848, 0.7921], ["O", 0.193, 0.0285, 0.469], ["Ge", 0.8765, 0.6351, 0.5721], ["Ge", 0.6786, 0.0222, 0.7858], ["Si", 0.4498, 0.1239, 0.4258], ["Ge", 0.885, 0.0212, 0.3403], ["O", 0.9849, 0.2307, 0.7888], ["O", 0.4936, 0.8593, 0.1613], ["Ge", 0.0542, 0.6229, 0.2163], ["O", 0.9886, 0.3553, 0.9697], ["Ge", 0.6629, 0.8363, 0.6066], ["O", 0.7922, 0.6668, 0.8205], ["O", 0.742, 0.0374, 0.2996], ["Ge", 0.6306, 0.0068, 0.3809], ["Ge", 0.2587, 0.1494, 0.8304], ["O", 0.3337, 0.8689, 0.5226], ["Ge", 0.4266, 0.4006, 0.101], ["Ge", 0.9918, 0.7029, 0.9949], ["Ge", 0.2121, 0.2843, 0.0466], ["O", 0.6212, 0.3846, 0.8331], ["O", 0.9521, 0.5242, 0.2067], ["N", 0.9891, 0.0362, 0.2425], ["O", 0.715, 0.8974, 0.7239], ["O", 0.1698, 0.5712, 0.2803], ["Ge", 0.2175, 0.037, 0.0666], ["O", 0.5623, 0.0068, 0.8679], ["O", 0.0165, 0.3655, 0.3678], ["N", 0.5615, 0.6217, 0.8205], ["O", 0.8656, 0.724, 0.0656], ["Ge", 0.5056, 0.4371, 0.5206], ["O", 0.5248, 0.3037, 0.5684], ["N", 0.4871, 0.0188, 0.3364], ["N", 0.5996, 0.1016, 0.6877], ["O", 0.7808, 0.4232, 0.2964], ["Ge", 0.8189, 0.3981, 0.5961], ["Ge", 0.7348, 0.4157, 0.9162], ["Ge", 0.8869, 0.186, 0.56], ["Ge", 0.23, 0.4583, 0.2214], ["N", 0.6522, 0.789, 0.9867], ["Si", 0.5345, 0.7703, 0.0726], ["O", 0.7119, 0.484, 0.6566], ["O", 0.4408, 0.7316, 0.9907], ["N", 0.7105, 0.5406, 0.9961], ["O", 0.917, 0.1493, 0.0088], ["O", 0.9765, 0.6979, 0.49], ["O", 0.8408, 0.9545, 0.0118], ["Ge", 0.5951, 0.4957, 0.7411], ["O", 0.7929, 0.0806, 0.8454], ["Ge", 0.4348, 0.6118, 0.9082], ["Ge", 0.2307, 0.1304, 0.5641], ["Si", 0.9014, 0.2795, 0.033], ["O", 0.3764, 0.1134, 0.5359], ["N", 0.757, 0.2604, 0.5823], ["O", 0.3022, 0.6094, 0.8616], ["N", 0.005, 0.0106, 0.8554], ["O", 0.5271, 0.8008, 0.6074], ["O", 0.0127, 0.7393, 0.2824], ["Ge", 0.6978, 0.705, 0.2234], ["O", 0.9369, 0.0762, 0.6361], ["O", 0.4072, 0.9532, 0.7072], ["N", 0.9044, 0.8826, 0.4014], ["N", 0.9451, 0.5775, 0.688], ["N", 0.1969, 0.2684, 0.5096], ["O", 0.204, 0.8332, 0.829], ["Ge", 0.7788, 0.8369, 0.0519], ["O", 0.7764, 0.3127, 0.0034], ["N", 0.9534, 0.3172, 0.5854], ["N", 0.4676, 0.5, 0.9973], ["Ge", 0.0674, 0.3274, 0.8524], ["Ge", 0.0216, 0.1606, 0.1871], ["O", 0.7328, 0.8393, 0.1919], ["O", 0.3426, 0.028, 0.1376], ["Ge", 0.6231, 0.2052, 0.5919], ["O", 0.0932, 0.4398, 0.7698], ["O", 0.2943, 0.8963, 0.3146], ["N", 0.1525, 0.1664, 0.1192], ["O", 0.1312, 0.9216, 0.0608], ["O", 0.106, 0.4852, 0.5552], ["Ge", 0.7848, 0.8018, 0.4329], ["Ge", 0.1178, 0.9189, 0.9115], ["O", 0.5655, 0.3987, 0.1504], ["Si", 0.4044, 0.8458, 0.6333], ["Ge", 0.3041, 0.3197, 0.4177], ["Ge", 0.5912, 0.5228, 0.0811], ["Ge", 0.9216, 0.3973, 0.2665], ["N", 0.175, 0.1138, 0.7016], ["N", 0.1956, 0.2736, 0.9], ["N", 0.7508, 0.6683, 0.3488], ["Si", 0.0797, 0.5325, 0.6771], ["Ge", 0.0691, 0.3567, 0.5024], ["O", 0.8413, 0.4484, 0.8264], ["N", 0.9329, 0.283, 0.1708], ["Ge", 0.7382, 0.5206, 0.3943], ["N", 0.6735, 0.8963, 0.4661], ["N", 0.8425, 0.5087, 0.4959], ["O", 0.356, 0.2817, 0.0751], ["O", 0.3673, 0.4834, 0.2025], ["O", 0.4903, 0.5053, 0.6449], ["Ge", 0.6779, 0.6631, 0.9059], ["Si", 0.0135, 0.7911, 0.4035], ["O", 0.0108, 0.8129, 0.9143], ["O", 0.8883, 0.1362, 0.4282], ["O", 0.3527, 0.7403, 0.6907], ["Si", 0.8909, 0.0449, 0.928], ["O", 0.1697, 0.4121, 0.0997], ["O", 0.3777, 0.4356, 0.4585], ["Ge", 0.2449, 0.7105, 0.7757], ["Si", 0.2411, 0.9076, 0.437], ["O", 0.4022, 0.2286, 0.3628], ["O", 0.9744, 0.5893, 0.911], ["N", 0.23, 0.0348, 0.9195], ["O", 0.092, 0.6632, 0.0861], ["O", 0.5849, 0.1312, 0.4621], ["N", 0.7692, 0.7372, 0.5669], ["N", 0.5803, 0.6563, 0.1552]]}, "structure_after_r2scan": {"lattice_angstrom": [[12.118, 0.176, 0.071], [0.176, 12.067, -0.219], [0.071, -0.219, 12.538]], "sites_fractional": [["O", 0.1385, 0.823, 0.4372], ["O", 0.1593, 0.631, 0.694], ["O", 0.2137, 0.357, 0.3222], ["Ge", 0.4683, 0.068, 0.7645], ["Si", 0.8884, 0.5745, 0.8072], ["Ge", 0.4026, 0.9507, 0.242], ["Ge", 0.0269, 0.0996, 0.745], ["O", 0.5952, 0.4905, 0.4362], ["N", 0.388, 0.1879, 0.7869], ["O", 0.1909, 0.0222, 0.4797], ["Ge", 0.8838, 0.6339, 0.5655], ["Ge", 0.6793, 0.0249, 0.7883], ["Si", 0.4482, 0.1272, 0.4321], ["Ge", 0.8885, 0.0208, 0.3411], ["O", 0.9762, 0.232, 0.7937], ["O", 0.5015, 0.8614, 0.1727], ["Ge", 0.0582, 0.6228, 0.2099], ["O", 0.9848, 0.3617, 0.9723], ["Ge", 0.6686, 0.84, 0.6071], ["O", 0.7898, 0.6698, 0.8213], ["O", 0.7432, 0.0372, 0.3043], ["Ge", 0.6319, 0.0084, 0.3854], ["Ge", 0.2565, 0.1511, 0.8312], ["O", 0.3412, 0.8609, 0.5186], ["Ge", 0.4284, 0.3932, 0.0916], ["Ge", 0.0016, 0.6969, 0.9874], ["Ge", 0.2061, 0.2842, 0.0455], ["O", 0.6221, 0.3858, 0.8227], ["O", 0.9514, 0.5294, 0.2183], ["N", 0.9892, 0.0377, 0.2408], ["O", 0.7209, 0.8977, 0.725], ["O", 0.1781, 0.5804, 0.2739], ["Ge", 0.2211, 0.036, 0.0644], ["O", 0.559, 0.0079, 0.8641], ["O", 0.0031, 0.354, 0.3691], ["N", 0.5565, 0.6272, 0.8287], ["O", 0.874, 0.7216, 0.0565], ["Ge", 0.4986, 0.4422, 0.5282], ["O", 0.5169, 0.3079, 0.5761], ["N", 0.4872, 0.0212, 0.3414], ["N", 0.6003, 0.1002, 0.6889], ["O", 0.773, 0.4308, 0.2946], ["Ge", 0.8132, 0.3997, 0.5963], ["Ge", 0.737, 0.414, 0.9046], ["Ge", 0.8846, 0.1832, 0.5651], ["Ge", 0.2362, 0.4552, 0.2285], ["N", 0.6532, 0.792, 0.9951], ["Si", 0.5374, 0.7717, 0.0797], ["O", 0.7084, 0.4949, 0.6566], ["O", 0.4389, 0.7376, 0.0026], ["N", 0.7103, 0.5394, 0.989], ["O", 0.921, 0.1488, 0.0109], ["O", 0.9789, 0.688, 0.4735], ["O", 0.8442, 0.9525, 0.0122], ["Ge", 0.5909, 0.5031, 0.7418], ["O", 0.7901, 0.0824, 0.8543], ["Ge", 0.4297, 0.6179, 0.916], ["Ge", 0.2278, 0.13, 0.5702], ["Si", 0.8989, 0.2829, 0.0317], ["O", 0.3749, 0.1156, 0.5397], ["N", 0.752, 0.2608, 0.5881], ["O", 0.2984, 0.6239, 0.8647], ["N", 0.0049, 0.0067, 0.8539], ["O", 0.5355, 0.7936, 0.6067], ["O", 0.0189, 0.746, 0.2741], ["Ge", 0.7006, 0.7016, 0.2251], ["O", 0.9324, 0.073, 0.6409], ["O", 0.4076, 0.9509, 0.701], ["N", 0.909, 0.8831, 0.4018], ["N", 0.9465, 0.5811, 0.6837], ["N", 0.1905, 0.2645, 0.5102], ["O", 0.2056, 0.8463, 0.8032], ["Ge", 0.7831, 0.8361, 0.0558], ["O", 0.7745, 0.3105, 0.9908], ["N", 0.9495, 0.3168, 0.5883], ["N", 0.4605, 0.5042, 0.0009], ["Ge", 0.0605, 0.3317, 0.8521], ["Ge", 0.0161, 0.161, 0.1828], ["O", 0.7433, 0.8341, 0.1948], ["O", 0.3423, 0.0251, 0.1419], ["Ge", 0.6178, 0.2073, 0.5991], ["O", 0.0927, 0.4335, 0.7617], ["O", 0.2958, 0.897, 0.3183], ["N", 0.1504, 0.1672, 0.1179], ["O", 0.137, 0.9194, 0.052], ["O", 0.1023, 0.4824, 0.5508], ["Ge", 0.7891, 0.8036, 0.4324], ["Ge", 0.1245, 0.9198, 0.9054], ["O", 0.5719, 0.3881, 0.129], ["Si", 0.4088, 0.8392, 0.6285], ["Ge", 0.2977, 0.3237, 0.4275], ["Ge", 0.5916, 0.5198, 0.0749], ["Ge", 0.9164, 0.4002, 0.2681], ["N", 0.1714, 0.1156, 0.7052], ["N", 0.1885, 0.277, 0.9021], ["N", 0.7428, 0.6715, 0.3528], ["Si", 0.0816, 0.5281, 0.6737], ["Ge", 0.0603, 0.3524, 0.4995], ["O", 0.8434, 0.4472, 0.8153], ["N", 0.9273, 0.2882, 0.1666], ["Ge", 0.7313, 0.5247, 0.4], ["N", 0.6778, 0.9033, 0.4724], ["N", 0.8387, 0.5056, 0.4958], ["O", 0.3542, 0.276, 0.0618], ["O", 0.3767, 0.4628, 0.2085], ["O", 0.483, 0.5138, 0.6514], ["Ge", 0.6766, 0.6659, 0.9086], ["Si", 0.0187, 0.7872, 0.3982], ["O", 0.0314, 0.8011, 0.9069], ["O", 0.8936, 0.1338, 0.4344], ["O", 0.3576, 0.7328, 0.6815], ["Si", 0.891, 0.0428, 0.9304], ["O", 0.169, 0.4119, 0.1111], ["O", 0.3688, 0.4417, 0.4702], ["Ge", 0.2477, 0.7132, 0.7664], ["Si", 0.2443, 0.9017, 0.4399], ["O", 0.3999, 0.2319, 0.3707], ["O", 0.9775, 0.5845, 0.9003], ["N", 0.2351, 0.0363, 0.9199], ["O", 0.0953, 0.6488, 0.0794], ["O", 0.5832, 0.1339, 0.4688], ["N", 0.7785, 0.7419, 0.563], ["N", 0.5844, 0.654, 0.1543]]}, "run_times": ["r²SCAN and HSE06 on the channel in our DFT code, 2 runs (3 to 12 atoms): 8 to 30 s each on 16 vCPUs (AMD EPYC, Intel Xeon).", "melt, quench and vibrations of the glass with PET-MAD, 6 runs (123 atoms): 2,775 to 3,257 s each on 4 vCPUs (AMD EPYC).", "r²SCAN relaxation of the glass in our DFT code, 6 runs (123 atoms): 227 to 392 s each on 16 vCPUs (AMD EPYC).", "levels of the glass in our DFT code, once with HSE06 and twice with dielectric-dependent PBE0, 6 runs (123 atoms): 501 to 865 s each on 16 vCPUs (AMD EPYC).", "melt and quench of the film with PET-MAD, 16 runs (143 atoms): 846 to 2,994 s each on 4 vCPUs (AMD EPYC, Intel Xeon).", "relaxation of the sheet on the film with PET-MAD and D3, 16 runs (179 atoms): 497 to 1,065 s each on 4 vCPUs (AMD EPYC).", "r²SCAN+rVV10 relaxation of the stack in our DFT code, 16 runs (179 atoms): 98 to 431 s each on 16 vCPUs (AMD EPYC, Intel Xeon)."]}